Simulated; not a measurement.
{"formula": "NaV6O11", "space_group": "Cmc2_1", "property": "band gap and magnetic moments under pressure", "method": {"name": "r²SCAN+U (U = 1 eV on V), from cells of slightly less and more volume with the shape and atoms relaxed, at 0 K", "program": "dft", "known_error": "In our tests of r²SCAN on nine mostly stiff crystals without moments, the gap's dE/d ln V was on average 1.0 eV from the measured one and its dE/dP 7 meV per GPa, though a soft crystal's error per GPa can be many times that, and those tests say nothing of a magnet's slopes."}, "notes": ["The remaining notes are on the crystal's structure and ground state.", "In our tests on oxides, the gap in r²SCAN with a U missed measured ones by 0.5 eV on average, and was about as often too wide as too narrow.", "r²SCAN+U can choose the wrong magnetic order, or give one to a crystal that really has none."], "caution": "Some of these results are doubtful; see the notes after them.", "structure": {"cell": {"a": 5.7, "b": 10.143, "c": 13.044}, "sites": [["Na", "4a", 0, 0.157, 0.0069], ["V", "4a", 0, 0.0063, 0.2634], ["V", "4a", 0, 0.1682, 0.5142], ["V", "4a", 0, 0.5021, 0.9104], ["V", "4a", 0, 0.5021, 0.6178], ["V", "8b", 0.2592, 0.2534, 0.2655], ["O", "4a", 0, 0.1582, 0.6755], ["O", "4a", 0, 0.165, 0.3528], ["O", "4a", 0, 0.3276, 0.8471], ["O", "4a", 0, 0.3196, 0.1879], ["O", "4a", 0, 0.339, 0.5173], ["O", "8b", 0.2309, 0.4297, 0.0159], ["O", "8b", 0.2342, 0.0862, 0.8446], ["O", "8b", 0.2477, 0.0832, 0.1905]], "relaxed_in": "r²SCAN+U (U = 1 eV on V)", "starting_structure": "a calculated one from the Materials Project"}, "values": {"gap_slope_with_pressure_meV_per_GPa": null, "gap_slope_with_log_volume_eV": null, "least_direct_gap_slope_with_log_volume_eV": null, "log_moment_slope_with_log_volume": 0.26, "hydrostatic_bulk_modulus_GPa": 174}, "ground_state": {"method": "r²SCAN+U", "program": "dft", "energy_above_hull_meV_per_atom": 27, "band_gap_eV": 0.5, "magnetic_order": "ferromagnetic"}, "notes_on_the_results": {"notes": ["With 2% less and more volume (steps of 0.02 in ln V), and the shape and atoms relaxed, in the same magnetic order, the pressure changes by +3.63 and −3.33 GPa, which is a bulk modulus of 174 GPa. Each 1% of volume changes a by 0.21%, b by 0.32% and c by 0.48%.", "The r²SCAN+U gap changes by −4 meV when squeezed and by +33 meV when stretched. Those make no single slope. The squeezed side alone gives a dE/d ln V of 0.19 eV and the stretched side 1.65, and neither counts as a result.", "The least direct gap changes by −8 meV when squeezed and by +36 meV when stretched. Those make no single slope. The squeezed side alone gives a dE/d ln V of 0.40 eV and the stretched side 1.82, and neither counts as a result.", "The integral of the spin density's size, which is 0.56 μB per atom, changes by −0.51% when squeezed and by +0.51% when stretched, so d ln m/d ln V is 0.26. The net moment doesn't change.", "Its elastic constants didn't settle whether the structure is mechanically stable, and these results are for it with its symmetry kept."]}, "run_times": {"this_property": ["r²SCAN+U relaxation in a fixed cell, 8 runs (36 atoms, 147 k-points, spin-polarised): from 2.9 min (1 step) to 13 min (8 steps) on 16 vCPUs, summing to 60 min.", "r²SCAN+U single point with band energies, 3 runs (36 atoms, 147 k-points, bands at 57 k-points, spin-polarised): 50 s to 2.0 min each on 16 vCPUs, summing to 4.1 min.", "Together these used 17 vCPU-hours."]}}